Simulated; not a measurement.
{"formula": "Y4CuIn3", "space_group": "P4/mmm", "property": "Bader charges", "method": {"name": "r²SCAN, with Bader's analysis of the density", "program": "our DFT code", "known_error": "In our tests on over 100 crystals, our DFT code's and VASP's mean charges of an element differed by 0.01 e in the median, and by about 0.3 e at most, in perchlorates, where our DFT code's match a calculation with all the electrons."}, "notes": ["Sites are numbered by element in the order of the structure's list, and are given only where an element's atoms differ by 0.05 e or more.", "A Bader charge is not an oxidation state: in a salt it's usually smaller, and in an alloy it also counts how the atoms share the space.", "Our own script averages the atoms' charges, and gives any maximum of the density on a bond between two like atoms of a non-metal or metalloid to those atoms.", "Electrons between the atoms, as in an electride, count as an atom's unless the density has a maximum there."], "caution": "The crystal's structure or ground state is in some doubt; see the notes after the results.", "values": {"mean_charges_e": {"Y": 1.44, "Cu": -1.56, "In": -1.39}, "charges_of_unlike_sites_e": {"Y1": 1.48, "Y2": 1.39}, "mean_basin_volumes_Å3": {"Y": 18.1, "Cu": 25.5, "In": 34.3}}, "structure": {"cell": {"a": 3.531, "c": 16.09}, "sites": [["Y", "2g", 0, 0, 0.1044], ["Y", "2g", 0, 0, 0.3675], ["Cu", "1c", 0.5, 0.5, 0], ["In", "1d", 0.5, 0.5, 0.5], ["In", "2h", 0.5, 0.5, 0.2355]], "relaxed_in": "r²SCAN", "starting_structure": "a calculated one from the Alexandria database"}, "ground_state": {"method": "r²SCAN", "program": "our DFT code", "energy_above_hull_meV_per_atom": 39, "magnetic_order": "antiferromagnetic", "kind_of_order_is_decided_in_this_method": false}, "notes_on_the_results": {"notes": ["The remaining notes are on the crystal's structure and ground state.", "The magnetic order is undecided, since the lowest states are too close to rank with confidence. Only some starts reach its moments, and DFT often gives such a metal moments that the real one lacks, so this one's may not be real."]}, "run_times": {"this_property": ["Our DFT code, r²SCAN single point with Bader charges (16 atoms, 242 k-points, spin-polarised): 68 s on 16 vCPUs (AMD EPYC)."]}}